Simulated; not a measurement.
{"formula": "EuO", "space_group": "Fm-3m", "property": "band gap", "method": {"name": "HSE06, without phonons or spin–orbit coupling", "program": "dft", "known_error": "In our tests HSE06 and r²SCAN disagreed on which magnets are half-metals, as on Co₂MnSi and Co₂FeSi, and we have no test of one spin's gap against measurement."}, "notes": ["HSE06 exaggerates a metal's splitting of the spins, and can make a half-metal of one that really has no such gap, or no moments.", "The calculation keeps the crystal's symmetry, so it could miss a gap that needs orbitals or charges to order, or atoms to pair.", "The remaining notes are on the crystal's structure and ground state.", "r²SCAN can make the volume of a compound of divalent Eu 5% too small.", "Going by its formulas, the lowest mixture of competing phases holds more trivalent Eu than the crystal does. r²SCAN binds that ion too weakly, and so puts the crystal too low against that mixture, by up to about 90 meV per atom.", "r²SCAN can choose the wrong magnetic order in a metal."], "caution": "The crystal's structure or ground state is in some doubt; see the notes after the results.", "structure": {"cell": {"a": 5.047}, "sites": [["Eu", "4a", 0, 0, 0], ["O", "4b", 0.5, 0.5, 0.5]], "relaxed_in": "r²SCAN", "starting_structure": "a measured one from the Crystallography Open Database"}, "values": {"band_gap_eV": 0.0, "gap_of_one_spin_eV": 4.85}, "measured": ["The measured band gap is 0.95 eV, extrapolated to 0 K, by optical absorption, taken here to be of the form with space group Fm-3m (quoted by An et al., arXiv:1012.4026, 2010).", "Another published value of the band gap is 1.12 eV, narrowing to 0.95 eV at 0 K, at 300 K, by optical absorption, taken here to be of the form with space group Fm-3m (quoted by An et al., arXiv:1012.4026, 2010).", "A measured gap includes the effects of vibrations and of spin–orbit coupling, which usually narrow it, and an optical one is lower again by the exciton's binding. Where the gap is indirect, a value that isn't said to be direct or indirect may be the lowest direct gap.", "Measured: band gap 1.12 eV.", "Measured: band gap 1.12 eV (rocksalt, 298 K)."], "ground_state": {"method": "r²SCAN", "program": "dft", "energy_above_hull_meV_per_atom": 0, "band_gap_eV": 0.0, "magnetic_order": "ferromagnetic"}, "notes_on_the_results": {"notes": ["It is a half-metal in HSE06: the minority spin has a gap of 4.85 eV, with the Fermi level about 3.7 eV above the gap's lower edge.", "In r²SCAN it isn't a half-metal.", "The remaining notes are on the crystal's structure and ground state.", "Its volume ends 6% smaller than in the measured structure from which it began, which is beyond the usual error.", "r²SCAN puts europium's filled 4f states too high, which often closes a gap, and then makes its magnetic order unreliable. In that functional the crystal's electrons nearly fill whole bands, so the real one may well be a semiconductor."]}, "run_times": {"this_property": ["HSE06 single point with band energies, 2 runs (2 atoms, 432 k-points, bands at 4 k-points, spin-polarised): 30 to 32 s each on 16 vCPUs (AMD EPYC).", "PBEsol+U single point, 2 runs (2 atoms, 4×4×4 k-mesh, spin-polarised): 4 to 5 s each on 4 vCPUs (AMD EPYC).", "PBEsol+U search for the lowest filling of the orbitals (2 atoms, 4×4×4 k-mesh, spin-polarised, light settings): 2 s on 4 vCPUs (AMD EPYC).", "Together these used 17 vCPU-minutes."]}}